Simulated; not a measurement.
{"material": "amorphous Al₄₃Mg₂₃Si₁₈B₁₆ oxynitride with 47% N", "nominal_atomic_percent": {"Al": 19.6, "B": 7.29, "Mg": 10.48, "N": 25.58, "O": 28.85, "Si": 8.2}, "how_its_cells_were_made": "The learned potential PET-MAD-S 1.6 cooled 6 melts of about 101 atoms (starting temperature 3700 to 4300 K) at 100 to 120 K/ps, with its pressure corrected to DFT's, to 45% of their starting temperature, and then to 300 K in a few ps. VASP, in r²SCAN+rVV10 without spin, then relaxed each glass's atoms and volume at 0 K. Springs kept the hot anions from pairing. So fast a quench leaves more disorder than a real glass has, and the composition may really crystallise or unmix.", "caution": "Some of these results are doubtful; see the notes after them.", "cell": "Number 5 of 6. One cell's values scatter about the glass's.", "atoms_in_the_cell": {"Al": 20, "B": 7, "Mg": 11, "N": 27, "O": 29, "Si": 9}, "structure": {"method": "A learned potential's quench, last relaxed in r²SCAN+rVV10 by our DFT code.", "cubic_cell_side_angstrom": 10.559, "positions_angstrom": {"Al": [[5.89, 3.62, 6.23], [8.35, 3.83, 1.64], [6.23, 1.22, 7.89], [8.46, 10.5, 8.72], [1.63, 9.84, 8.73], [0.54, 6.3, 3.76], [0.43, 1.05, 6.33], [4.74, 8.23, 0.67], [7.83, 8.96, 1.58], [8.09, 7.71, 9.88], [8.28, 0.12, 5.82], [10.18, 10.48, 0.97], [10.55, 7.76, 1.71], [3.51, 10.55, 6.46], [3.75, 5.99, 3.16], [8.79, 1.06, 3.41], [4.26, 8.92, 3.97], [3.25, 5.06, 6.75], [8.26, 4.73, 4.48], [0.62, 3.63, 5.12]], "B": [[4.61, 3.4, 3.87], [10.51, 1.16, 9.03], [1.35, 5.1, 1.19], [7.0, 8.34, 6.62], [1.81, 1.08, 4.36], [6.02, 9.84, 10.22], [2.02, 9.52, 2.5]], "Mg": [[1.05, 3.69, 7.81], [8.32, 7.88, 4.32], [10.13, 8.63, 7.48], [1.68, 6.51, 9.04], [6.76, 4.22, 9.41], [4.2, 8.06, 8.01], [7.78, 1.27, 0.41], [1.8, 2.19, 0.13], [5.0, 3.26, 1.1], [6.4, 6.44, 2.63], [2.27, 7.58, 5.78]], "N": [[8.05, 8.92, 6.03], [9.52, 0.74, 9.99], [4.86, 4.61, 10.07], [1.58, 10.28, 3.64], [7.69, 3.68, 5.86], [10.27, 7.97, 3.59], [5.16, 2.57, 4.76], [0.16, 0.18, 7.92], [6.59, 8.55, 0.14], [4.9, 5.12, 5.98], [2.19, 1.01, 5.75], [5.9, 7.64, 6.87], [8.03, 1.22, 7.28], [9.21, 8.12, 0.67], [5.61, 2.95, 7.98], [9.3, 2.76, 2.82], [10.28, 2.76, 6.46], [4.59, 6.59, 1.61], [4.21, 4.2, 2.9], [1.29, 2.37, 3.9], [3.84, 2.08, 10.1], [8.55, 0.04, 1.94], [3.46, 10.12, 8.23], [4.69, 10.01, 0.2], [2.26, 5.54, 0.23], [6.69, 0.25, 9.38], [9.84, 0.22, 4.87]], "O": [[7.7, 4.98, 2.78], [3.59, 8.99, 5.59], [8.55, 3.65, 8.49], [1.19, 3.75, 1.54], [7.08, 8.19, 2.93], [8.52, 8.75, 8.55], [3.04, 3.94, 8.13], [7.31, 0.91, 4.52], [3.24, 8.88, 2.49], [8.04, 5.98, 9.34], [7.25, 6.25, 4.92], [0.67, 2.32, 9.13], [6.99, 3.05, 0.76], [1.05, 9.2, 1.52], [4.89, 7.14, 4.21], [0.11, 5.29, 8.64], [10.1, 5.03, 4.5], [0.58, 6.04, 1.96], [5.02, 10.47, 3.79], [4.01, 7.31, 9.82], [0.65, 1.32, 1.49], [2.05, 0.16, 10.22], [5.36, 0.52, 6.35], [1.02, 8.25, 8.75], [9.36, 4.41, 0.33], [2.89, 6.67, 7.36], [2.27, 6.45, 4.07], [0.68, 8.67, 5.87], [1.77, 4.54, 6.03]], "Si": [[8.66, 2.86, 6.96], [5.74, 6.5, 5.59], [4.27, 3.35, 9.03], [0.4, 2.57, 2.47], [5.69, 0.97, 4.76], [3.64, 0.37, 9.81], [0.29, 9.41, 4.45], [9.3, 4.88, 9.35], [3.92, 5.88, 0.16]]}}, "density": {"method": "The volume that VASP's r²SCAN+rVV10 gave after the learned potential's quench.", "known_error": "It was 4% from the measured density (root mean square) in 45 oxide glasses and dense films.", "g_per_cm3": 2.79}, "thermal_conductivity": {"method": "Calculated by the harmonic theory of Allen and Feldman, in r²SCAN+rVV10 without spin, by our plane-wave PAW DFT code. That relaxed the cell's atoms again at its volume, to 0.003 eV/Å, and found its force constants by perturbation theory, at 500 eV and Γ. They were interpolated to 4×4×4 wavevectors, with the long-ranged forces of the Born charges. A mode's diffusivity sums its couplings to the others by the heat flux, and we gave that sum's delta function a Gaussian's standard deviation of 1.6 meV, which is four spacings of the lower half of the modes. The modes have Bose–Einstein statistics, and the structure is frozen at every temperature. Anharmonicity, the long free paths of sound waves, any electrons' heat and a film's interfaces are left out.", "known_error": "It usually reads low, and it failed its check on films. For about 55 bulk oxide glasses at room temperature, it gave a median 0.8 of the measured value, and 0.65 to 1.1 for eight in ten. About a quarter of those were measured as diffusivities, which we multiplied by our own heat capacities. For 19 oxide and nitride films the median was 0.8 too, but that range was 0.5 to 1.6, and it predicted the changes between one laboratory's films no better than assuming none. In–Zn and In–Ga–Zn oxides read 0.45 to 0.75, and no oxide of Hf or Zr could be checked. Other temperatures are nearly unchecked, and the cold values can be much lower still, as Si₃N₄'s was at 100 K.", "cautions": ["Some of these results are doubtful; see the notes after them."], "at_300_k_w_per_m_k": 1.23, "along_x_y_and_z_at_300_k_w_per_m_k": [1.2, 1.3, 1.2], "by_temperature_w_per_m_k": {"100 K": 0.503, "150 K": 0.781, "200 K": 0.984, "250 K": 1.13, "300 K": 1.23, "400 K": 1.37, "500 K": 1.45, "600 K": 1.5}, "notes_on_the_results": {"cautions": ["In this cell, some interpolated modes away from Γ are imaginary, and are left out.", "In this cell, halving or doubling the Gaussian changes the value at 100 K by 11%."]}}, "dielectric_response": {"method": "Perturbation theory in r²SCAN+rVV10 by our DFT code, on a shifted 2×2×2 mesh, with the ions' part from the harmonic modes at Γ. One soft mode can dominate that part in a cell.", "known_error": "These weren't themselves checked against measurements. In 356 oxide cells both constants were a median 2% above those of a method in VASP, whose static constant erred by about 25% against measured oxides. That one was 1.6 to 1.8 times too high for five of nine films with much La or Zr, and only 0.4 to 0.6 of the four highest measured constants, those of Nb₂O₅, SrTa₂O₆, LaLuO₃ and a bismuth borate.", "electronic_dielectric_constant": 3.26, "static_dielectric_constant": 16.8, "mean_born_charges_e": {"Al": 2.62, "B": 1.96, "Mg": 2.02, "N": -2.23, "O": -1.93, "Si": 3.09}}, "notes_on_the_results": {"caution": ["In this cell, as last relaxed in r²SCAN+rVV10 by our DFT code, boron has only two neighbours within 2 Å at 2 of 7 sites. The learned potential's fast quench often leaves such atoms, which a real glass needn't have. In r²SCAN+rVV10, cells with them typically have a harmonic mode at 1,800 to 2,100 cm⁻¹, which cells without them lack."]}, "run_times": ["r²SCAN+rVV10 relaxation, perturbation theory with a field and Allen–Feldman sums in our DFT code (103 atoms): 397 s on 16 vCPUs (AMD EPYC)."]}